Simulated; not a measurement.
{"formula": "SrMn2CrF8", "space_group": "Cmmm", "property": "lattice thermal conductivity", "of": {"temperature_K": 300}, "method": {"name": "the phonons' Boltzmann equation by relaxation times, with three-phonon and isotope scattering but none by spins, and wave-like tunnelling between branches, on forces from r²SCAN+U", "program": "The DFT code and phono3py 4.13, with our own scripts for the force constants", "known_error": "In our tests near 300 K, some in PBEsol, crystals that were too anharmonic for this method or had imaginary modes came out at 0.3 to 4 times the measured value."}, "notes": ["The crystal is taken as perfectly ordered, and any mixing of its elements on one kind of site, as in a solid solution, would usually lower the conductivity, and greatly if their masses differ widely.", "The forces are those of the antiferromagnetic state that was calculated, at 0 K. Heat that the spins carry is left out, and so is their scattering of phonons. That scattering would lower the lattice's part, above all where the spins are disordered. In our test at 300 K, MnF₂, MnO and MnTe, and NiO and Fe₂O₃ with a U, came out at 0.7 to 1.4 times their measured conductivities, but Cr₂O₃ at 3.4 times.", "An element's sites are numbered in the order in which the structure lists them.", "Wavevectors q are in the reciprocal axes of the conventional cell.", "The remaining notes are on the crystal's structure and ground state.", "In our tests on five chlorides and bromides, the gap in r²SCAN with a U was up to 1.5 eV too narrow. We have tested no fluoride, whose gap may be several eV too narrow.", "r²SCAN+U can choose the wrong magnetic order, or give one to a crystal that really has none."], "caution": "Some of these results are doubtful; see the notes after them.", "values": {"conductivity_W_per_m_K": null}, "structure": {"cell": {"a": 7.025, "b": 7.389, "c": 6.79}, "sites": [["Sr", "2a", 0, 0, 0], ["Mn", "4l", 0, 0.5, 0.2631], ["Cr", "2d", 0, 0, 0.5], ["F", "4i", 0, 0.327, 0], ["F", "4j", 0, 0.3159, 0.5], ["F", "8o", 0.1983, 0, 0.2843]], "relaxed_in": "r²SCAN+U (U = 1.7 eV on Mn and 1 eV on Cr)", "starting_structure": "a calculated one from the Alexandria database"}, "ground_state": {"method": "r²SCAN+U", "program": "dft", "energy_above_hull_meV_per_atom": 78, "magnetic_order": "antiferromagnetic"}, "notes_on_the_results": {"notes": ["The conductivity isn't settled, since the fitted force constants give imaginary phonons, among them one of 24i cm⁻¹ at q = (2/3, 0, 1/2) (in the Brillouin zone of Cmmm), with 45% of its kinetic energy on F (28% on F1 and 11% on F3), 28% on Mn and 27% on Sr, so the crystal may be unstable at 0 K in this method, though the error from the fit or the k-points can be as large in a soft mode.", "With the imaginary modes simply left out, phono3py gives 1.8 W/(m K) at 300 K, as a mean over directions, with principal values from 1.0 to 2.4. That is by relaxation times and tunnelling, and without four-phonon scattering. It may be far off, and counts as no value. In our test in DFT, five real crystals with modes of up to 110i cm⁻¹ came out at 0.3 to 1.9 times their measured conductivities.", "Its harmonic spectrum, by frozen waves, leaves it unsettled whether any mode is imaginary. The lowest came out at 8i cm⁻¹ at q = (1, 0, 1/2)."]}, "run_times": {"this_property": ["Drawing of randomly displaced supercells: 2 s on 4 vCPUs (AMD EPYC).", "r²SCAN+U single point, 62 runs (spin-polarised): from 50 s (120 atoms, 4 k-points) to 9.6 min (120 atoms, 20 k-points) on 16 vCPUs, summing to 2.9 h.", "PBEsol+U single point, 4 runs (24 atoms, spin-polarised): from 10 s (16 k-points, light settings) to 27 s (30 k-points) on 4 vCPUs (Intel Xeon), summing to 75 s.", "PBEsol+U single point (24 atoms, 144 k-points, spin-polarised): 13 s on 16 vCPUs (Intel Xeon).", "PBEsol+U search for the lowest filling of the orbitals, 2 runs (24 atoms, 8 k-points, spin-polarised, light settings): 18 to 25 s each on 4 vCPUs (Intel Xeon).", "PBEsol+U relaxation (24 atoms, 30 k-points, spin-polarised, 4 steps): 18 s on 16 vCPUs (Intel Xeon).", "PBEsol+U single point with band energies, 2 runs (24 atoms, 144 k-points, spin-polarised): 24 s (bands at 39 k-points) and 24 s (bands at 9 k-points) on 16 vCPUs (Intel Xeon).", "PBEsol+U DFPT permittivity and Born charges with their ground state (24 atoms, 48 k-points, further k-points of its own for the field's response, spin-polarised): 46 s on 16 vCPUs (Intel Xeon).", "phono3py, harmonic phonons, after a fit of force constants to given forces (12 atoms, 686 q-points): 38 s on 16 vCPUs (AMD EPYC).", "phono3py, phonon Boltzmann transport by relaxation times with three-phonon scattering, after a fit of force constants to given forces (12 atoms, 686 q-points): 2.4 min on 16 vCPUs (AMD EPYC).", "Together these used 48 vCPU-hours."]}}